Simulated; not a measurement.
{"formula": "Rb4NaNp3O12", "space_group": "I4/mmm", "property": "magnetic ordering temperature, exchange couplings and magnons", "method": {"name": "r²SCAN+U (U = 1 eV on Np) fit to collinear orders' energies, with a classical Monte Carlo", "program": "The DFT code and UppASD 6.0.2", "known_error": "Our tests had too few crystals with such spins to give its error."}, "notes": ["These values belong to the calculated collinear order, which may well not be the real one, and another order would have others.", "The couplings are from the energies of collinear orders, with the relaxed crystal held. 13 runs were made, in cells of up to 40 atoms. The k-meshes have 18 to 27 points.", "The Curie–Weiss temperature is much rougher than an ordering temperature, and can have the wrong sign where couplings compete.", "With the same couplings, quantum spins S would have mean-field and Curie–Weiss temperatures (S + 1)/S times as large as these classical ones.", "With a U the couplings and magnons may still be too strong. Classical spins order too low, which can hide that in the temperature.", "An element's sites are numbered as they come in the structure.", "The remaining notes are on the crystal's structure and ground state.", "The ground state's moments on neptunium are the spins alone, without the orbital moments that spin–orbit coupling brings. The real moments on neptunium, and their order, may be quite different, or they may vanish.", "With spin–orbit coupling a gap in r²SCAN+U is usually too narrow, so it needn't be nearer the real one than the gap without.", "r²SCAN+U can choose the wrong magnetic order, or give one to a crystal that really has none.", "With a U, an order of the f orbitals can distort a crystal far more than it really does."], "structure": {"cell": {"a": 8.668, "c": 8.65}, "sites": [["Rb", "8f", 0.25, 0.25, 0.25], ["Na", "2a", 0, 0, 0], ["Np", "2b", 0, 0, 0.5], ["Np", "4c", 0, 0.5, 0], ["O", "4d", 0, 0.5, 0.25], ["O", "4e", 0, 0, 0.2843], ["O", "8i", 0.2849, 0, 0], ["O", "8j", 0.2576, 0.5, 0]], "relaxed_in": "r²SCAN+U (U = 1 eV on Np)", "starting_structure": "a calculated one from the Alexandria database"}, "values": {"neel_temperature_K": null}, "ground_state": {"method": "r²SCAN+U", "program": "dft", "energy_above_hull_meV_per_atom": 0, "magnetic_order": "antiferromagnetic"}, "notes_on_the_results": {"notes": ["Because of the f moments of Np, none of the figures below is given as a value.", "They are fitted to E = −Σ J e·e over pairs of unit vectors, so a positive J favours parallel spins. There are 6 couplings, out to 8.7 Å, which take in those of longer bonds. Of the couplings, 2 are too small to tell from none, and taken as none. The fit misses the energies by 0.00 meV per spin, where those energies span 8.0 meV per spin. The spins are Np2 1.0 μB, by the orders' net moments. Spin–orbit coupling is left out, and the functional describes the f moments of Np badly, so what follows may be far from the truth.", "The chief couplings in meV, each with the first atom's number of such neighbours and how their spins lie: Np2–Np2 −3.89 (2 at 4.32 Å, opposed), −0.03 (4 at 6.13 Å, opposed), 0.00 (8 at 7.50 Å, parallel), +0.08 (2 at 8.67 Å, parallel).", "All of one atom's couplings add up to: Np2 +8.02 meV. In such a sum each counts as positive where it favours this order. In the model, parallel spins lie 7.9 meV per spin above this order, with the structure held.", "In the model this order is stable against every small turn, so no spiral, canting or other order lies lower.", "In a classical Monte Carlo (UppASD) it orders at 7.8 K, against 31 K in mean field. The Curie–Weiss temperature is −30 K for these classical spins.", "Magnons, by UppASD's linear spin-wave theory without anisotropy: their band is 16 meV wide, and long waves travel at 10 km/s in the fastest direction and 2.3 in the slowest.", "The remaining notes are on the crystal's structure and ground state.", "The crystal's relaxation began in space group Im-3m with 20 atoms in the primitive cell, and didn't keep that symmetry."]}, "run_times": {"this_property": ["r²SCAN+U single point, 2 runs (20 atoms, 3×3×3 k-mesh, spin-polarised): 52 to 71 s each on 4 vCPUs (Intel Xeon).", "r²SCAN+U single point, 11 runs (40 atoms, spin-polarised): from 45 s (3×3×3 k-mesh) to 2.1 min (18 k-points) on 16 vCPUs (Intel Xeon), summing to 14 min.", "UppASD, classical Heisenberg Monte Carlo temperature scan with the model's ground state and spin waves (2 spins and 16 couplings per cell, supercells of some thousands of spins): 25 s on 16 vCPUs (AMD EPYC).", "Together these used 3.9 vCPU-hours."]}}